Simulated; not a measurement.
{"formula": "Rb2SiCl5F", "space_group": "I4mm", "property": "electric field gradients and quadrupole couplings", "method": {"name": "r²SCAN+rVV10", "program": "dft", "known_error": "In our tests on 74 crystals, 83 quadrupole couplings of various elements lay typically 10% from the measured ones, and within 25% four times in five, though small ones can be far off."}, "notes": ["The gradients are for atoms at rest. Vzz is the tensor's principal value of largest size. A coupling is the size of eQVzz/h, for the isotope's tabulated quadrupole moment Q (Stone, IAEA, INDC(NDS)-0833, 2021). A site's number counts its element's sites in the structure's order.", "The remaining notes are on the crystal's structure and ground state.", "The gap of a halide in r²SCAN+rVV10 is typically 25 to 35% too narrow, by our tests."], "structure": {"cell": {"a": 6.874, "c": 9.479}, "sites": [["Rb", "4b", 0, 0.5, 0], ["Si", "2a", 0, 0, 0.2476], ["Cl", "2a", 0, 0, 0.4815], ["Cl", "8c", 0.2304, 0.2304, 0.2486], ["F", "2a", 0, 0, 0.0736]], "relaxed_in": "r²SCAN+rVV10", "starting_structure": "a calculated one from the Alexandria database"}, "values": {"sites": {"Rb": {"Vzz_1e21_V_per_m2": 2.04, "asymmetry": 0.13, "isotope": "87Rb", "quadrupole_coupling_size_MHz": 6.58, "highest_NQR_line_MHz": 3.3}, "Si": {"Vzz_1e21_V_per_m2": -2.51, "asymmetry": 0.0}, "Cl1": {"Vzz_1e21_V_per_m2": 18.7, "asymmetry": 0.0, "Vzz_axis": "along c (towards a neighbouring Si)", "isotope": "35Cl", "quadrupole_coupling_size_MHz": 37.0, "highest_NQR_line_MHz": 18.5}, "Cl2": {"Vzz_1e21_V_per_m2": 16.7, "asymmetry": 0.01, "Vzz_axis": "at right angles to c (towards a neighbouring Si)", "isotope": "35Cl", "quadrupole_coupling_size_MHz": 33.1, "highest_NQR_line_MHz": 16.5}, "F": {"Vzz_1e21_V_per_m2": 13.2, "asymmetry": 0.0}}}, "ground_state": {"method": "r²SCAN+rVV10", "program": "dft", "energy_above_hull_meV_per_atom": 12, "magnetic_order": "none"}, "notes_on_the_results": {"notes": ["By Löwdin's projections, Cl1's p orbital along the axis of Vzz holds 1.59 electrons, and the two across it 1.94 each on average; Cl2's p orbital along the axis of Vzz holds 1.62 electrons, and the two across it 1.94 each on average. These counts move charge from anions to cations, so they compare only between sites with like neighbours, and to about 0.03 electron. In our tests such counts followed large changes of a gradient, but not always those of about 10%."]}, "run_times": {"this_property": ["r²SCAN+rVV10 single point with electric field gradients (9 atoms, 192 k-points): 27 s on 4 vCPUs (Intel Xeon).", "r²SCAN+rVV10 single point (9 atoms, 192 k-points): 32 s on 4 vCPUs (Intel Xeon).", "Together these used 3.9 vCPU-minutes."]}}